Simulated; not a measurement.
{"formula": "Cs2Te3", "space_group": "Cmc2_1", "property": "relaxed structure and formation energy", "method": {"name": "r²SCAN+rVV10", "program": "dft", "known_error": "On compounds with a large volume per atom in our tests, it missed measured formation enthalpies by 0.06 eV per atom and volumes by 1.7% on average. Its competing phases and elements may have used one too. Put on one zero, their energies agreed within 0.13 meV per atom in nine of ten, but about one magnetic run in fifty ended in another state."}, "notes": ["A learned potential took the relaxation's first steps, and DFT finished it. No distortion of lower symmetry was looked for, except any that an order of spins or orbitals brings, so the crystal may be unstable against one.", "The values with spin–orbit coupling rest on a further run, with no atom moved. All the others leave it out.", "The hull is built from a list of measured and predicted phases of these elements, in the same method. Most of those were relaxed by a learned potential and then loosely by DFT, which in a few left the potential's cell as it was.", "A label such as Cs1 counts that element's sites, in the structure's order.", "The formation energy is relative to bcc Cs and trigonal Te.", "Without spin–orbit coupling, a narrow gap in r²SCAN+rVV10 of a compound of Sb, Te, Hg or Tl can be too wide as well as too narrow."], "caution": "Some of these results are doubtful; see the notes after them.", "structure": {"cell": {"a": 8.581, "b": 12.132, "c": 8.567}, "sites": [["Cs", "4a", 0, 0.0802, 0], ["Cs", "4a", 0, 0.4095, 0.2168], ["Te", "4a", 0, 0.2808, 0.6539], ["Te", "8b", 0.2495, 0.3326, 0.8516]], "relaxed_in": "r²SCAN+rVV10", "before_relaxation": {"source": "a calculated one from the Materials Project", "space_group": "Cmc2_1", "cell": {"a": 8.692, "b": 12.355, "c": 8.766}, "sites": [["Cs", "4a", 0, 0.0828, 0], ["Cs", "4a", 0, 0.4077, 0.217], ["Te", "4a", 0, 0.2838, 0.6592], ["Te", "8b", 0.2483, 0.3328, 0.8503]]}}, "values": {"formation_energy_eV_per_atom": -0.924, "energy_above_hull_meV_per_atom": 0, "cohesive_energy_eV_per_atom": 2.74, "band_gap_eV": 0.78, "gap_is_direct": false, "least_direct_gap_eV": 0.92, "density_g_per_cm3": 4.83, "volume_Å3_per_atom": 44.6, "magnetic_order": "none", "formation_energy_with_spin_orbit_eV_per_atom": -0.922, "band_gap_with_spin_orbit_eV": 0.73, "least_direct_gap_with_spin_orbit_eV": 0.76, "dimensions_of_bonding": 3, "is_polar": true, "nearest_neighbours_Å": {"Te–Te": 2.8, "Cs–Te": 3.8}, "neighbours": {"Cs1": "8 Te (7 at 3.84 to 3.95 and 1 at 4.57 Å) and 1 Cs at 4.41 Å [2 more Te at 4.80 Å]", "Cs2": "8 Te at 3.80 to 4.06 Å", "Te1": "2 Te at 2.80 Å (100° apart) and 4 Cs (3 at 3.80 to 4.06 and 1 at 4.57 Å)", "Te2": "1 Te at 2.80 Å and 6 Cs at 3.82 to 3.96 Å"}, "lowest_mixture_of_other_formulas": [{"formula": "Cs2Te2", "space_group": "Pbam", "share_of_atoms": 0.533, "formation_energy_eV_per_atom": -1.103, "structure_is_from": "the Materials Project"}, {"formula": "Cs2Te5", "space_group": "Cmcm", "share_of_atoms": 0.467, "formation_energy_eV_per_atom": -0.686, "structure_is_from": "the Materials Project"}], "energy_above_that_mixture_meV_per_atom": -15}, "notes_on_the_results": {"notes": ["Another structure of this formula, one built by analogy with a form of Rb₂Te₃, in space group Pnma, lies 4 meV per atom above the crystal, which counts as a tie, and has nearly the same volume.", "The relaxed crystal is itself among the listed phases, one from the Materials Project, and the Materials Project or the COD lists a sample in its space group.", "No moments survive from a start with parallel spins.", "The band gap is indirect, from a point near k = (0.63, 0, 0) to the zone-boundary point k = (0, 1, 0). At their nearest, the two edges' k-points lie 0.27 Å⁻¹ apart. The least direct gap lies at the zone-boundary point k = (0, 1, 0). Here k is in the reciprocal axes of the conventional cell."]}, "run_times": {"relaxation_and_ground_state": ["r²SCAN+rVV10 single point (10 atoms, 3×3×3 k-mesh, spin-polarised): 17 s on 16 vCPUs (Intel Xeon).", "r²SCAN+rVV10 single point (10 atoms, 36 k-points): 12 s on 4 vCPUs (Intel Xeon 6975P-C).", "r²SCAN+rVV10 relaxation (10 atoms, 48 k-points, 8 steps): 58 s on 4 vCPUs (Intel Xeon 6975P-C).", "r²SCAN+rVV10 relaxation (10 atoms, 90 k-points, 2 steps): 18 s on 16 vCPUs (AMD EPYC).", "r²SCAN+rVV10 single point with band energies, 2 runs (10 atoms, 60 k-points): 15 s (bands at 17 k-points) and 89 s (bands at 78 k-points) on 4 vCPUs.", "r²SCAN+rVV10+SOC single point with band energies (10 atoms, 36 k-points, bands at 13 k-points): 30 s on 16 vCPUs (Intel Xeon).", "Together these used 29 vCPU-minutes."]}}